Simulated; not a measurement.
{"formula": "NH4ZrSnF7", "space_group": "Pmna", "property": "effective masses", "method": {"name": "r²SCAN without spin–orbit coupling or phonons, as the bare bands' conductivity masses, averaged over each edge's carriers at 300 K", "program": "The DFT code and BoltzTraP2 26.3.1"}, "notes": ["A carrier's mass is the harmonic mean over directions.", "The distance to the next band is the least at one k-point, among the states within 0.1 eV of the edge.", "Values are capped at 50 mₑ. A heavier mass is only rough, and the interpolation's noise can make it far too light.", "Coordinates of k are in the reciprocal axes of the conventional cell.", "The remaining notes are on the crystal's structure and ground state.", "The gap of a halide in r²SCAN is typically 25 to 35% too narrow, by our tests."], "caution": "Some of these results are doubtful; see the notes after them.", "structure": {"cell": {"a": 8.429, "b": 6.072, "c": 12.407}, "sites": [["N", "4g", 0.25, 0.2741, 0.25], ["H", "8i", 0.1566, 0.179, 0.2239], ["H", "8i", 0.213, 0.3729, 0.3115], ["Zr", "4h", 0, 0.251, 0.9173], ["Sn", "4h", 0, 0.2597, 0.5911], ["F", "4e", 0.1414, 0, 0], ["F", "4h", 0, -0.0021, 0.8092], ["F", "4h", 0, 0.3757, 0.073], ["F", "4h", 0, 0.3917, 0.4152], ["F", "4h", 0, 0.389, 0.76], ["F", "8i", 0.2338, 0.3428, 0.8963]], "relaxed_in": "r²SCAN", "starting_structure": "a measured one from the Crystallography Open Database"}, "values": {"electron_mass_mₑ": 12, "electron_masses_by_direction_mₑ": {"along b": 4.5, "along c": "over 50", "along a": "over 50"}, "electron_density_of_states_mass_mₑ": 12, "effective_density_of_conduction_states_at_300_K_per_cm3": 1e+21, "conduction_bottom_at": "near k = (0.28, 0.5, 0)", "distance_to_the_next_conduction_band_eV": 0.0, "hole_mass_mₑ": 4.8, "hole_masses_by_direction_mₑ": {"along b": 2.3, "along c": 8.3, "along a": 14}, "hole_density_of_states_mass_mₑ": 4.6, "effective_density_of_valence_states_at_300_K_per_cm3": 2.4e+20, "valence_top_at": "Γ", "distance_to_the_next_valence_band_eV": 0.0}, "ground_state": {"method": "r²SCAN", "program": "dft", "energy_above_hull_meV_per_atom": 0, "magnetic_order": "none"}, "notes_on_the_results": {"notes": ["Electrons, whose edge lies at a point near k = (0.28, 0.5, 0): 4.46 mₑ along b, 69 along c and 77 along a, with a harmonic mean of 11.9. Their density-of-states mass, with all bands and valleys, is 11.8 mₑ. At the edge's own wavevector, the next band lies 0.03 eV higher. Among the states within 0.1 eV of the edge, that vertical distance falls to zero."], "on_the_method": {"known_error": "We have no test on bands as narrow as its electrons' and holes', whose masses depend strongly on the functional, and whose real carriers often hop as small polarons."}}, "run_times": {"this_property": ["r²SCAN single point with band energies, 6 runs (56 atoms, 18 k-points): from 9 s (bands at 1 k-point) to 92 s (bands at 320 k-points) on 16 vCPUs (AMD EPYC), summing to 4.4 min.", "BoltzTraP2, band interpolation and Boltzmann transport (56 atoms, 8 bands, 140 irreducible k-points): 3 s on 4 vCPUs (AMD EPYC).", "Together these used 71 vCPU-minutes."]}}